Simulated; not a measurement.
{"formula": "Cs8Au4Br3Cl", "space_group": "R-3m", "property": "orbital make-up of the electronic states", "method": {"name": "r²SCAN+rVV10, with Löwdin's projections of the states", "program": "our DFT code", "known_error": "In our tests on 61 crystals, our DFT code and VASP agreed within 0.05 eV on a centre and 1 point on a share nine times in ten, but another choice of orbitals often changes a share by 10 to 60% of itself, and typically moves a centre by 0.1 eV, or by 0.3 for an early metal's d and 0.7 for a metal's p."}, "notes": ["Our DFT code projects the states on free atoms' orbitals, made orthogonal by Löwdin's method, and our own script averages over energy, so counts and shares are approximate.", "A shell's centre is the mean energy of the middle 80% of its filled states, over all its element's atoms, and its marks are the means around their 10% and 90% points. Its count includes its share of the bonds, so a formally empty shell has one too.", "Energies are from the valence-band top, and states are counted down to −12 eV, or −17 for Cs 5p, Br 4p and Cl 3p. A shell may have gaps between its marks, so its centre is a mean and needn't be a level. Weight in a distant band can pull a mark far out, and the centre too.", "The shares of the highest filled and the lowest empty state are means over any states that are degenerate with them. Those within 0.3 eV can differ, since a flatter band nearby can outweigh that state.", "The empty d shell of Cs isn't projected on, so the other atoms' shares take in part of that weight.", "These states are calculated without spin–orbit coupling, which would split Au 5d, Br 4p and Cs 5p.", "The remaining notes are on the crystal's structure and ground state.", "In our tests on compounds of Rh, Ir, Pd, Pt or Au with oxygen or a halogen, the gap in r²SCAN+rVV10 was typically 30 to 50% narrower than HSE06's, which may itself be too wide."], "caution": "Some of these results are doubtful; see the notes after them.", "structure": {"cell": {"a": 10.064, "c": 25.001}, "sites": [["Cs", "6c", 0, 0, 0.2504], ["Cs", "18h", 0.1635, 0.8365, 0.5821], ["Au", "3a", 0, 0, 0], ["Au", "9e", 0.5, 0, 0], ["Br", "9d", 0.5, 0, 0.5], ["Cl", "3b", 0, 0, 0.5]], "relaxed_in": "r²SCAN+rVV10", "starting_structure": "a calculated one from the Alexandria database"}, "values": {"filled_shells": {"Cs 5p": {"electrons_per_atom": 6.0, "centre_eV": -7.37, "lower_mark_eV": -7.5, "upper_mark_eV": -7.3}, "Au 5d": {"electrons_per_atom": 10.0, "centre_eV": -1.12, "lower_mark_eV": -1.3, "upper_mark_eV": -1.0}, "Br 4p": {"electrons_per_atom": 5.8, "centre_eV": -1.46, "lower_mark_eV": -1.6, "upper_mark_eV": -1.2}, "Cl 3p": {"electrons_per_atom": 5.8, "centre_eV": -1.72, "lower_mark_eV": -1.8, "upper_mark_eV": -1.6}}, "shares_within_0.3_eV_of_the_valence_band_top_percent": {"Br 4p": 3, "Cl 3p": 1, "the rest": 96}, "shares_within_0.3_eV_of_the_conduction_band_bottom_percent": {"Br 4p": 1, "the rest": 99}, "shares_of_the_highest_filled_state_percent": {"Cl 3p": 2, "Br 4p": 1, "Au 5d": 1, "the rest": 96}, "shares_of_the_lowest_empty_state_percent": {"the rest": 100}}, "ground_state": {"method": "r²SCAN+rVV10", "program": "our DFT code", "energy_above_hull_meV_per_atom": 79, "magnetic_order": "none"}, "notes_on_the_results": {"notes": ["The highest energy at which Cs 5p holds most of the states is −7.24 eV, and the next band begins 5.35 eV above that.", "The rest of the states lies in shells that aren't named, such as most elements' outer s, or in no orbital, as between the atoms. At the valence-band top and conduction-band bottom it is so large that the named shells are a poor description. Most metals' empty p shells aren't projected on, so their neighbours' counts and shares take in part of that weight."]}, "run_times": {"this_property": ["Our DFT code, r²SCAN+rVV10 single point with density of states (16 atoms, 3×3×3 k-mesh, 7×7×7 k-mesh for the density of states): 22 s on 16 vCPUs (AMD EPYC)."]}}